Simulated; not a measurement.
{"formula": "Ca2PdZn4Ge3", "space_group": "P-4m2", "property": "plasma frequency and Fermi velocity", "method": {"name": "r²SCAN", "program": "The DFT code and BoltzTraP2 26.3.1", "known_error": "In our tests on 28 metals, its plasma frequencies missed the measured ones by 13% in the median and were mostly too high, most of all in the magnets Fe and FeSn, at 1.7 and 2.6 times the measured."}, "notes": ["BoltzTraP2 interpolated the bands from 276 irreducible k-points. The sums over the Fermi surface are at 300 K, without spin–orbit coupling. The plasma frequency is Drude's, unscreened. All electrons are taken to have one mean free path λ, which isn't calculated. Correlations that make electrons heavier are left out."], "structure": {"cell": {"a": 4.149, "c": 10.788}, "sites": [["Ca", "2g", 0, 0.5, 0.2477], ["Pd", "1a", 0, 0, 0], ["Zn", "1c", 0.5, 0.5, 0.5], ["Zn", "1d", 0, 0, 0.5], ["Zn", "2g", 0, 0.5, 0.8645], ["Ge", "1b", 0.5, 0.5, 0], ["Ge", "2g", 0, 0.5, 0.6388]], "relaxed_in": "r²SCAN", "starting_structure": "a calculated one from the Alexandria database"}, "values": {"plasma_frequency_eV": 4.16, "rms_fermi_velocity_1e5_m_per_s": 6.46, "resistivity_times_mean_free_path_1e-16_ohm_m2": 20.4, "lowest_plasma_frequency_eV": 2.94, "highest_plasma_frequency_eV": 4.65, "resistivity_times_mean_free_path_along_best_axis_1e-16_ohm_m2": 16.4, "resistivity_times_mean_free_path_along_worst_axis_1e-16_ohm_m2": 39.5}, "ground_state": {"method": "r²SCAN", "program": "dft", "energy_above_hull_meV_per_atom": 55, "magnetic_order": "none"}, "notes_on_the_results": {"notes": ["The plasma frequency is 4.65 eV in the ab plane and 2.94 along c, with a root mean square of 4.16. On their own k-mesh, these sums have 0.30 states per eV and atom at the Fermi level.", "The resistivity times λ is 16.4 × 10⁻¹⁶ Ω m² in the ab plane and 39.5 along c, with a harmonic mean of 20.4."]}, "run_times": {"this_property": ["r²SCAN single point with band energies (10 atoms, 256 k-points, bands at 50 k-points): 29 s on 4 vCPUs (AMD EPYC).", "r²SCAN single point with band energies, 4 runs (10 atoms, 256 k-points): from 13 s (bands at 126 k-points) to 32 s (bands at 320 k-points) on 16 vCPUs, summing to 81 s.", "BoltzTraP2, band interpolation and Boltzmann transport, 3 runs (10 atoms, 5 bands): from 6 s (50 irreducible k-points) to 8 s (276 irreducible k-points) on 4 vCPUs (AMD EPYC), summing to 21 s.", "Together these used 25 vCPU-minutes."]}}